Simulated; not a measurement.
{"material": "amorphous SiO₂/largely crystalline HfO₂ with an oxide layer of 50% Al and 50% W", "family": "dipole layers between amorphous silica and largely crystalline hafnia", "design": {"dopant": "Al", "codopant": "W", "share": 50}, "added_cations_1e14_per_cm2": {"Al": 3.63, "W": 3.63}, "method": "Learned potentials made this structure. NEP89 quenched the two films, and PET-MAD relaxed them, and then, with every mass set to 25 u, melted the middle of the stack at 5000 K, held it at 3200 K for 4.5 ps, cooled it to 1400 K in 9 ps and then to 100 K, and relaxed it. r²SCAN at 500 eV (PAW, Γ point, dipole correction) then relaxed it for up to 12 steps, towards 0.12 eV/Å. Atoms tagged 0 stayed where the potentials put them, and those tagged 2 moved as one body. The undoped stacks' and crystalline oxides' values were calculated beforehand in the DFT code, with the same PAW files. A threshold shift is the vacuum step of a blank, which is the same stack with a layer of HfO₂, less this stack's.", "check_against_measurements": "This method missed its check: for six elements, differences between mean shifts were 0.32 V off, where 0.25 was allowed and predicting no change gives 0.44. That supports a large change's direction, and not its size. The other quantities are unchecked. Measured with Al alone, in other stacks: +40 mV for each 10¹⁴/cm² (Suarez-Segovia et al., IEEE Electron Device Letters), and +0.12 V for 0.56 nm of its oxide (Zheng et al., IEEE Transactions on Electron Devices, 2022). No measured shift was compared for W.", "limits": "There is no silicon channel, gate metal or fixed charge, and the layer was put at the interface by hand. The potentials have no explicit long-range electrostatics. PET-MAD's energies favour large dipoles more than r²SCAN's do, so it probably exaggerates differences between layers. The slab's free faces can set its gap. The melt's height is fixed by an assumed volume for each oxide, which the added thickness mostly repeats.", "note": "This is one small glass. Its step scatters from glass to glass by 0.6 to 1.2 V, depending on the layer, so only the mean of many is a prediction. A state's shares are as the DFT code divides it among the atoms, and another division would give other shares.", "zero_of_the_shifts": "The blank only adds HfO₂ to HfO₂, which should shift nothing, yet its vacuum step lies 0.26 ± 0.05 V from that of the stack with no layer, for an unknown cause. So the zero of these shifts is unsure by about that much, and those from the blank were mostly more negative than the measured ones.", "threshold_shift_of_all_cells_V": {"mean": 0.095, "standard_error": 0.073, "cells": 124, "mean_from_the_stack_with_no_layer": 0.362}, "r2SCAN": {"vacuum_step_hafnia_less_silica_eV": -2.493, "slab_gap_eV": 2.316, "highest_filled_state_shares": {"O": 0.96, "Si": 0.03, "Hf": 0.0, "Al": 0.01, "W": 0.0}, "lowest_empty_state_shares": {"O": 0.37, "Si": 0.0, "Hf": 0.06, "Al": 0.0, "W": 0.57}, "threshold_shift_V": 0.922, "largest_force_left_eV_per_angstrom": 0.113, "dopants": {"Al": {"effective_coordination_number": 3.78, "oxygen_bond_angstrom": 1.76, "share_of_its_oxygens_on_Si": 0.57, "share_of_its_oxygens_on_Hf": 0.21}, "W": {"effective_coordination_number": 5.05, "oxygen_bond_angstrom": 1.867, "share_of_its_oxygens_on_Si": 0.26, "share_of_its_oxygens_on_Hf": 0.37}}, "Si_O_Si_bridges": 41, "oxygens_on_one_Si": 15, "O_O_bonds": 0}, "structure_from_the_learned_potentials": {"cell_angstrom": [10.5, 10.5, 30.0], "elements": "O Si Si O O Si Si O O Si O O O O O O Si Si O O O O O Si O O O O O Si O O Si Si Si O O O O O Si O Si O O Si O Si O O O O O O Si Si Si O Si O Si O O O O O Si Si Si O O O O O O O Hf O O Hf Hf O Hf O Hf O O Hf O O O Hf O O Hf O Hf O O Hf O O O O Hf O O O Hf Hf O O O Hf O Hf O Hf O O O Hf O Hf O Hf O O O Hf O O Hf O O Hf O Hf O O O Hf O O Al O W W O W W Al O O O O O O Al Al O O O O O O O O O O", "tags": "01110110100100100000110011110000010110001101001101000110001101001101100012212112121121211212222111121122221221122221211121122112121112212211212211111111111111111111111111", "positions_angstrom": [[3.617, 1.126, 7.532], [9.15, 1.674, 11.991], [8.894, 0.053, 17.001], [7.283, 0.686, 9.82], [2.63, 7.328, 5.705], [9.983, 4.552, 11.749], [3.477, 1.728, 11.451], [6.095, 4.151, 5.942], [2.416, 9.983, 17.156], [1.507, 3.139, 6.328], [9.418, 0.23, 6.159], [2.26, 8.002, 10.384], [2.141, 4.634, 6.089], [0.182, 6.115, 6.151], [6.225, 2.994, 10.297], [10.441, 2.784, 5.996], [6.279, 2.517, 6.132], [1.749, 6.162, 6.481], [7.219, 9.412, 7.01], [8.988, 1.961, 8.082], [4.999, 1.088, 11.43], [9.126, 3.254, 11.511], [2.459, 2.173, 5.431], [8.832, 9.543, 7.112], [9.274, 5.801, 11.117], [7.647, 9.58, 17.268], [1.021, 4.354, 11.341], [2.833, 5.966, 12.188], [9.32, 8.074, 6.715], [2.61, 7.685, 8.801], [4.846, 8.746, 6.472], [6.202, 2.205, 7.731], [6.778, 5.261, 6.932], [2.369, 4.408, 12.295], [9.443, 6.507, 7.087], [9.749, 1.13, 10.547], [7.511, 1.568, 12.227], [1.699, 2.822, 7.923], [9.465, 6.393, 8.718], [7.808, 2.2, 5.68], [3.169, 7.504, 11.73], [6.906, 6.45, 10.148], [3.26, 8.761, 6.248], [4.027, 6.181, 20.758], [5.09, 1.649, 5.416], [9.194, 1.832, 6.457], [2.849, 1.564, 9.96], [2.388, 0.789, 16.214], [9.324, 9.931, 8.61], [9.87, 4.807, 13.396], [3.969, 6.852, 9.114], [2.619, 8.9, 7.726], [6.53, 4.688, 8.432], [3.012, 8.543, 12.917], [6.483, 1.538, 10.983], [3.077, 2.262, 8.559], [6.088, 8.315, 7.378], [6.265, 6.781, 6.888], [8.526, 6.732, 10.077], [2.565, 0.858, 12.396], [3.602, 1.123, 5.901], [3.483, 3.345, 11.753], [8.343, 5.433, 6.588], [1.749, 6.509, 8.089], [8.7, 8.217, 10.826], [6.673, 9.289, 12.5], [5.746, 3.326, 8.809], [8.826, 0.836, 9.276], [5.408, 7.171, 9.933], [5.972, 8.356, 9.011], [3.092, 10.142, 5.398], [4.138, 3.494, 8.659], [0.828, 1.294, 15.756], [0.169, 7.879, 22.578], [0.218, 9.63, 24.533], [10.171, 9.594, 16.591], [1.584, 9.628, 23.058], [3.722, 7.897, 18.874], [6.566, 0.866, 19.126], [6.832, 2.621, 23.077], [10.416, 7.881, 20.465], [5.421, 0.876, 22.588], [7.67, 2.616, 19.174], [1.03, 9.791, 14.172], [9.424, 4.372, 24.169], [10.07, 1.926, 13.471], [8.276, 9.626, 24.598], [10.422, 4.233, 20.37], [1.286, 2.692, 20.935], [7.944, 4.371, 22.79], [3.813, 0.909, 18.976], [6.832, 6.122, 23.076], [3.019, 9.626, 24.593], [8.278, 6.126, 24.598], [1.583, 2.627, 23.056], [6.456, 9.616, 20.971], [5.024, 7.919, 20.517], [10.373, 3.792, 15.862], [9.171, 7.435, 18.716], [6.836, 9.623, 23.072], [7.49, 4.881, 15.001], [1.236, 9.598, 20.962], [5.462, 2.622, 24.549], [5.417, 4.371, 22.59], [1.582, 6.128, 23.058], [2.698, 7.879, 22.774], [9.045, 0.879, 18.459], [7.947, 7.873, 22.785], [9.422, 7.874, 24.168], [4.989, 4.416, 20.504], [6.663, 7.747, 19.238], [5.418, 7.867, 22.59], [8.277, 2.621, 24.602], [9.425, 0.875, 24.167], [5.463, 6.12, 24.549], [2.567, 9.708, 19.12], [0.167, 4.377, 22.577], [5.104, 0.889, 20.529], [9.221, 9.58, 20.434], [1.897, 3.886, 13.742], [0.22, 2.628, 24.534], [2.602, 2.537, 19.223], [3.999, 2.652, 20.773], [4.166, 4.376, 24.171], [5.462, 9.624, 24.539], [2.546, 6.263, 18.951], [1.201, 6.018, 20.563], [2.701, 0.876, 22.772], [9.234, 2.495, 20.525], [4.166, 7.875, 24.171], [5.091, 4.737, 16.428], [2.523, 2.256, 17.076], [10.405, 0.808, 20.464], [2.697, 4.38, 22.774], [0.218, 6.126, 24.535], [7.586, 9.603, 19.24], [0.172, 0.881, 22.576], [4.167, 0.874, 24.169], [8.107, 7.052, 13.25], [1.116, 8.172, 18.916], [7.949, 0.874, 22.782], [10.489, 7.573, 17.069], [3.02, 2.627, 24.585], [3.02, 6.129, 24.59], [8.818, 5.87, 14.379], [3.318, 0.479, 14.964], [6.773, 4.598, 16.628], [8.254, 8.728, 12.6], [8.794, 1.011, 15.704], [10.006, 0.138, 14.468], [7.771, 6.076, 19.389], [2.718, 10.113, 13.562], [8.825, 4.481, 19.047], [0.807, 3.579, 18.597], [3.454, 4.428, 19.003], [6.395, 4.55, 18.979], [6.529, 2.718, 20.881], [9.358, 10.446, 12.602], [0.825, 2.893, 16.916], [0.299, 3.49, 14.243], [8.876, 9.159, 14.429], [7.258, 2.93, 17.167], [9.128, 6.157, 20.75], [1.491, 6.288, 17.306], [6.619, 5.993, 20.921], [7.499, 6.095, 17.462], [1.254, 0.87, 19.087], [3.97, 9.632, 20.723], [4.787, 7.465, 11.376], [9.658, 6.729, 15.601]]}, "structure_after_r2SCAN": {"cell_angstrom": [10.5, 10.5, 30.0], "elements": "O Si Si O O Si Si O O Si O O O O O O Si Si O O O O O Si O O O O O Si O O Si Si Si O O O O O Si O Si O O Si O Si O O O O O O Si Si Si O Si O Si O O O O O Si Si Si O O O O O O O Hf O O Hf Hf O Hf O Hf O O Hf O O O Hf O O Hf O Hf O O Hf O O O O Hf O O O Hf Hf O O O Hf O Hf O Hf O O O Hf O Hf O Hf O O O Hf O O Hf O O Hf O Hf O O O Hf O O Al O W W O W W Al O O O O O O Al Al O O O O O O O O O O", "tags": "01110110100100100000110011110000010110001101001101000110001101001101100012212112121121211212222111121122221221122221211121122112121112212211212211111111111111111111111111", "positions_angstrom": [[3.617, 1.126, 7.532], [9.123, 1.528, 12.039], [8.923, -0.654, 17.239], [7.28, 0.69, 9.816], [2.63, 7.328, 5.705], [9.985, 4.455, 11.781], [3.497, 1.752, 11.464], [6.095, 4.151, 5.942], [2.437, 9.447, 17.292], [1.507, 3.139, 6.328], [9.418, 0.23, 6.159], [2.265, 7.995, 10.39], [2.141, 4.634, 6.089], [0.182, 6.115, 6.151], [6.236, 3.001, 10.3], [10.441, 2.784, 5.996], [6.279, 2.517, 6.132], [1.749, 6.162, 6.481], [7.219, 9.412, 7.01], [8.988, 1.961, 8.082], [5.002, 1.088, 11.421], [9.226, 3.102, 11.576], [2.459, 2.173, 5.431], [8.832, 9.543, 7.112], [9.182, 5.619, 11.102], [7.612, 8.921, 17.426], [1.029, 4.372, 11.368], [2.843, 5.971, 12.212], [9.32, 8.074, 6.715], [2.61, 7.685, 8.801], [4.846, 8.746, 6.472], [6.202, 2.205, 7.731], [6.778, 5.261, 6.932], [2.384, 4.417, 12.308], [9.443, 6.507, 7.087], [9.728, 0.991, 10.599], [7.479, 1.547, 12.244], [1.699, 2.822, 7.923], [9.465, 6.393, 8.718], [7.808, 2.2, 5.68], [3.189, 7.494, 11.716], [6.889, 6.427, 10.14], [3.26, 8.761, 6.248], [3.787, 5.533, 20.978], [5.09, 1.649, 5.416], [9.194, 1.832, 6.457], [2.847, 1.585, 9.985], [2.362, 0.29, 16.41], [9.324, 9.931, 8.61], [9.851, 4.668, 13.448], [3.969, 6.852, 9.114], [2.619, 8.9, 7.726], [6.53, 4.688, 8.432], [3.062, 8.544, 12.895], [6.483, 1.54, 10.972], [3.077, 2.262, 8.559], [6.088, 8.315, 7.378], [6.265, 6.781, 6.888], [8.516, 6.637, 10.079], [2.645, 0.93, 12.516], [3.602, 1.123, 5.901], [3.505, 3.37, 11.758], [8.343, 5.433, 6.588], [1.749, 6.509, 8.089], [8.73, 8.08, 10.92], [6.696, 9.148, 12.673], [5.746, 3.326, 8.809], [8.828, 0.825, 9.277], [5.407, 7.164, 9.916], [5.972, 8.356, 9.011], [3.092, 10.142, 5.398], [4.138, 3.494, 8.659], [0.766, 0.774, 16.001], [-0.104, 7.19, 22.799], [-0.055, 8.942, 24.754], [10.196, 8.859, 17.16], [1.311, 8.94, 23.279], [3.606, 7.213, 19.024], [6.387, 0.212, 19.293], [6.559, 1.933, 23.298], [10.23, 7.206, 20.686], [5.148, 0.188, 22.809], [7.495, 1.965, 19.365], [1.05, 9.74, 14.063], [9.151, 3.684, 24.39], [10.068, 1.77, 13.577], [8.003, 8.938, 24.819], [10.227, 3.539, 20.583], [1.056, 1.994, 21.148], [7.671, 3.683, 23.011], [3.658, 0.268, 19.195], [6.559, 5.434, 23.297], [2.746, 8.938, 24.814], [8.005, 5.437, 24.819], [1.31, 1.939, 23.277], [6.25, 8.943, 21.159], [4.844, 7.238, 20.704], [10.489, 3.371, 15.935], [9.04, 6.665, 18.963], [6.563, 8.935, 23.293], [7.462, 4.4, 14.992], [0.988, 8.924, 21.19], [5.189, 1.933, 24.77], [5.144, 3.683, 22.811], [1.309, 5.44, 23.279], [2.425, 7.19, 22.995], [8.902, 0.221, 18.693], [7.674, 7.185, 23.006], [9.149, 7.186, 24.389], [4.762, 3.743, 20.732], [6.519, 7.065, 19.422], [5.145, 7.179, 22.811], [8.004, 1.933, 24.823], [9.152, 0.187, 24.388], [5.19, 5.432, 24.77], [2.432, 9.038, 19.241], [-0.106, 3.689, 22.798], [4.93, 0.224, 20.734], [9.01, 8.888, 20.594], [1.908, 3.88, 13.754], [-0.053, 1.939, 24.755], [2.416, 1.864, 19.46], [3.782, 1.97, 21.024], [3.892, 3.687, 24.392], [5.189, 8.936, 24.76], [2.365, 5.619, 19.197], [0.958, 5.325, 20.809], [2.428, 0.188, 22.993], [9.02, 1.816, 20.734], [3.893, 7.186, 24.392], [5.084, 4.043, 16.498], [2.457, 1.716, 17.32], [10.212, 0.118, 20.64], [2.424, 3.692, 22.995], [-0.055, 5.437, 24.756], [7.401, 8.953, 19.386], [-0.101, 0.193, 22.797], [3.894, 0.186, 24.39], [8.02, 6.845, 13.334], [1.027, 7.448, 19.186], [7.676, 0.186, 23.003], [10.314, 6.847, 17.326], [2.747, 1.939, 24.806], [2.747, 5.44, 24.811], [8.651, 5.591, 14.407], [3.291, 0.177, 15.13], [6.779, 3.996, 16.621], [8.258, 8.523, 12.684], [8.849, 0.338, 15.949], [10.028, -0.008, 14.492], [7.563, 5.377, 19.652], [2.771, 10.085, 13.57], [8.673, 3.831, 19.274], [0.619, 2.896, 18.791], [3.265, 3.758, 19.249], [6.251, 3.86, 19.293], [6.307, 2.006, 21.096], [9.203, 10.348, 12.691], [0.783, 2.401, 17.051], [0.35, 3.399, 14.286], [9.159, 8.841, 14.409], [7.297, 2.398, 17.318], [8.84, 5.497, 21.041], [1.324, 5.554, 17.552], [6.338, 5.38, 21.156], [7.357, 5.376, 17.662], [1.108, 0.171, 19.295], [3.76, 8.949, 20.89], [4.802, 7.448, 11.367], [9.442, 6.275, 15.755]]}, "run_times": ["melt and quench of 2 cells with the learned potential PET-MAD, 64 runs (170 atoms): 2,884 to 5,459 s each on 4 vCPUs (AMD EPYC).", "r²SCAN relaxation, 127 runs (170 atoms): 126 to 1,342 s each on 16 vCPUs (AMD EPYC, Intel Xeon).", "HSE06 single point, 4 runs (170 atoms): 478 to 1,537 s each on 16 vCPUs (AMD EPYC, Intel Xeon)."]}